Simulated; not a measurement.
{"formula": "Ir2FeSi", "space_group": "P4/mmm", "property": "band gap", "method": {"name": "HSE06, without phonons or spin–orbit coupling", "program": "dft", "known_error": "In our tests HSE06 closed several narrow gaps, of up to 0.3 eV, and an optical one of 0.75 eV. A zero can also be false where the real crystal has a lower symmetry."}, "notes": ["The remaining notes are on the crystal's structure and ground state.", "r²SCAN puts the magnetic metals Cr, Fe and Co too low in energy beside many of their compounds, so one that has been made can seem unstable, most of all where that element is among its competing phases.", "r²SCAN can give a metal moments that are too large, or that the real one lacks, and can choose the wrong order."], "structure": {"cell": {"a": 2.826, "c": 6.644}, "sites": [["Ir", "2g", 0, 0, 0.2809], ["Fe", "1c", 0.5, 0.5, 0], ["Si", "1d", 0.5, 0.5, 0.5]], "relaxed_in": "r²SCAN", "starting_structure": "a calculated one from the Alexandria database"}, "values": {"band_gap_eV": 0.0}, "ground_state": {"method": "r²SCAN", "program": "dft", "energy_above_hull_meV_per_atom": 77, "band_gap_eV": 0.0, "band_gap_with_spin_orbit_eV": 0.0, "magnetic_order": "antiferromagnetic"}, "run_times": {"this_property": ["HSE06 single point with band energies (8 atoms, 162 k-points, bands at 12 k-points, spin-polarised): 18 s on 16 vCPUs (AMD EPYC).", "HSE06 single point (8 atoms, 162 k-points, spin-polarised): 14 s on 16 vCPUs (AMD EPYC).", "Together these used 8.5 vCPU-minutes."]}}